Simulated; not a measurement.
{"material": "amorphous SiO₂/largely crystalline HfO₂ with an oxide layer of 75% Nd and 25% Mo", "family": "dipole layers between amorphous silica and largely crystalline hafnia", "design": {"dopant": "Nd", "codopant": "Mo", "share": 25}, "added_cations_1e14_per_cm2": {"Mo": 1.81, "Nd": 5.44}, "method": "Learned potentials made this structure. NEP89 quenched the two films, and PET-MAD relaxed them, and then, with every mass set to 25 u, melted the middle of the stack at 5000 K, held it at 3200 K for 4.5 ps, cooled it to 1400 K in 9 ps and then to 100 K, and relaxed it. r²SCAN in our DFT code at 500 eV (PAW, Γ point, dipole correction) then relaxed it for up to 12 steps, towards 0.12 eV/Å. Atoms tagged 0 stayed where the potentials put them, and those tagged 2 moved as one body. The undoped stacks' and crystalline oxides' values were calculated beforehand in our DFT code, with the same PAW files. A threshold shift is the vacuum step of a blank, which is the same stack with a layer of HfO₂, less this stack's. The learned potential is poor for open 4f shells, so it melted La in place of Nd, and only the DFT relaxation tells the two apart. There Nd is trivalent, with its 4f electrons held in the core, so their levels are left out of the gap.", "check_against_measurements": "This method missed its check: for six elements, differences between mean shifts were 0.32 V off, where 0.25 was allowed and predicting no change gives 0.44. That supports a large change's direction, and not its size. The other quantities are unchecked. No measured shift was compared for Mo. No measured shift was compared for Nd.", "limits": "There is no silicon channel, gate metal or fixed charge, and the layer was put at the interface by hand. The potentials have no explicit long-range electrostatics. PET-MAD's energies favour large dipoles more than r²SCAN's do, so it probably exaggerates differences between layers. The slab's free faces can set its gap. The melt's height is fixed by an assumed volume for each oxide, which the added thickness mostly repeats.", "note": "This is one small glass. Its step scatters from glass to glass by 0.6 to 1.2 V, depending on the layer, so only the mean of many is a prediction. A state's shares are as our DFT code divides it among the atoms, and another division would give other shares.", "caution": "Some of these results are doubtful; see the notes after them.", "zero_of_the_shifts": "The blank only adds HfO₂ to HfO₂, which should shift nothing, yet its vacuum step lies 0.26 ± 0.05 V from that of the stack with no layer, for an unknown cause. So the zero of these shifts is unsure by about that much, and those from the blank were mostly more negative than the measured ones.", "threshold_shift_of_all_cells_V": {"mean": -0.444, "standard_error": 0.076, "cells": 126, "mean_from_the_stack_with_no_layer": -0.181}, "r2SCAN": {"vacuum_step_hafnia_less_silica_eV": -0.156, "slab_gap_eV": 2.242, "highest_filled_state_shares": {"O": 0.95, "Si": 0.0, "Hf": 0.04, "Nd": 0.0, "Mo": 0.0}, "lowest_empty_state_shares": {"O": 0.38, "Si": 0.01, "Hf": 0.02, "Nd": 0.02, "Mo": 0.58}, "threshold_shift_V": -0.728, "largest_force_left_eV_per_angstrom": 0.445, "dopants": {"Mo": {"effective_coordination_number": 4.16, "oxygen_bond_angstrom": 1.794, "share_of_its_oxygens_on_Si": 0.11, "share_of_its_oxygens_on_Hf": 0.22}, "Nd": {"effective_coordination_number": 5.42, "oxygen_bond_angstrom": 2.37, "share_of_its_oxygens_on_Si": 0.2, "share_of_its_oxygens_on_Hf": 0.52}}, "Si_O_Si_bridges": 46, "oxygens_on_one_Si": 4, "O_O_bonds": 0}, "structure_from_the_learned_potentials": {"cell_angstrom": [10.5, 10.5, 30.0], "elements": "O Si O O O O Si O O O Si O O Si O O Si Si Si O O Si O O O Si Si O Si O O O Si O O Si Si O O Si O Si O Si O O O O Si Si O O Si O O Si O O Si O O O O O O O Si O O O Si O O O Hf O O O O O Hf O O Hf O O Hf O O O Hf O O O Hf O O O Hf O Hf O O O O O O O O O O O Hf O O Hf Hf Hf O O Hf O O Hf Hf Hf Hf Hf Hf Hf O O O Hf Hf Hf O O O O O O Hf O Nd O O O O Mo Nd O O Mo Nd O O Nd O O O O O Nd O O Nd", "tags": "01001000101100110111010010110011010010011000100000010010000101110110111111221222111211221221211221211122211212222211212222212122211111112111121211111111111111111111111", "positions_angstrom": [[7.891, 5.193, 6.523], [9.308, 1.876, 10.571], [6.822, 0.282, 8.252], [1.609, 0.13, 8.203], [1.749, 2.102, 10.422], [0.536, 1.276, 6.081], [8.693, 3.921, 7.187], [8.406, 7.182, 8.224], [7.308, 8.218, 14.388], [0.491, 7.145, 8.116], [8.843, 4.81, 10.246], [7.79, 1.75, 10.062], [2.058, 3.404, 5.573], [9.74, 7.282, 9.162], [9.858, 6.096, 10.282], [6.728, 8.385, 10.024], [4.563, 2.6, 8.461], [2.278, 8.132, 11.714], [3.345, 2.113, 13.42], [7.393, 5.532, 10.524], [5.439, 8.671, 7.956], [9.881, 9.456, 11.343], [3.94, 5.146, 5.434], [1.858, 6.798, 5.843], [2.766, 4.82, 10.028], [4.308, 0.776, 6.132], [6.404, 6.858, 10.587], [3.538, 9.167, 11.938], [6.03, 9.64, 9.106], [7.02, 7.79, 6.05], [8.692, 8.856, 12.286], [6.088, 9.749, 12.601], [7.302, 1.797, 8.518], [9.682, 8.753, 9.875], [4.41, 7.724, 5.688], [0.564, 7.515, 6.52], [7.189, 8.585, 12.837], [9.622, 7.086, 5.892], [4.414, 2.258, 5.384], [2.848, 3.317, 10.7], [9.674, 0.596, 11.525], [1.221, 1.483, 9.005], [6.127, 2.892, 8.559], [3.434, 6.524, 6.17], [2.955, 3.285, 12.329], [3.928, 3.719, 7.507], [5.436, 10.142, 5.775], [4.317, 1.161, 7.724], [8.194, 6.815, 6.643], [3.628, 3.622, 5.918], [8.135, 2.38, 7.234], [2.304, 1.314, 14.323], [0.884, 2.815, 6.502], [3.536, 6.479, 7.78], [10.123, 1.486, 9.223], [1.424, 10.497, 6.581], [8.848, 4.271, 8.747], [2.868, 0.084, 5.845], [5.616, 8.594, 6.339], [9.384, 3.472, 11.079], [0.703, 9.109, 6.262], [6.54, 7.166, 12.221], [4.345, 1.074, 12.622], [5.111, 10.389, 10.223], [10.112, 3.799, 6.413], [4.127, 2.64, 9.995], [3.422, 6.256, 9.455], [1.507, 2.741, 8.018], [4.962, 6.361, 10.046], [0.908, 9.071, 11.717], [4.737, 10.221, 11.807], [2.559, 7.413, 10.239], [3.19, 8.7, 20.783], [6.714, 6.21, 20.926], [10.178, 0.643, 23.087], [8.431, 10.026, 22.8], [10.162, 0.934, 20.89], [6.679, 9.704, 24.612], [8.43, 7.303, 22.608], [8.426, 2.053, 22.6], [3.1, 10.185, 19.168], [5.004, 0.841, 18.996], [4.744, 5.525, 14.836], [4.928, 8.557, 24.189], [10.176, 6.168, 21.008], [6.652, 6.681, 16.684], [1.427, 8.559, 24.192], [1.427, 4.78, 22.802], [3.42, 3.429, 20.214], [4.928, 10.027, 22.797], [8.427, 3.304, 24.186], [10.282, 3.463, 20.848], [8.428, 4.778, 22.8], [8.743, 6.253, 18.881], [8.408, 7.504, 20.456], [3.179, 2.012, 24.556], [3.182, 7.263, 24.565], [6.574, 3.304, 20.218], [6.678, 5.892, 23.091], [1.363, 6.272, 18.989], [10.161, 10.148, 19.207], [4.195, 3.705, 17.392], [4.926, 4.779, 22.801], [6.675, 7.264, 24.56], [6.677, 2.012, 24.554], [3.147, 6.107, 20.865], [8.812, 3.584, 18.829], [4.924, 7.304, 22.605], [8.344, 0.895, 18.967], [4.926, 2.053, 22.6], [10.174, 2.01, 24.559], [1.427, 10.028, 22.799], [3.177, 0.643, 23.085], [1.424, 7.306, 22.61], [1.43, 9.019, 18.954], [8.46, 2.293, 20.426], [8.429, 8.556, 24.191], [10.25, 4.902, 19.405], [3.176, 9.705, 24.612], [1.424, 2.055, 22.602], [4.926, 3.304, 24.186], [10.18, 9.703, 24.616], [10.175, 7.261, 24.568], [1.426, 7.65, 20.514], [10.177, 5.894, 23.094], [1.492, 2.38, 20.447], [1.426, 3.306, 24.188], [6.68, 0.641, 23.084], [3.176, 5.894, 23.093], [6.721, 10.137, 19.079], [10.14, 8.686, 20.71], [3.125, 0.936, 20.901], [6.713, 0.869, 20.979], [3.022, 5.087, 19.004], [4.888, 7.472, 20.51], [5.002, 2.134, 20.533], [6.677, 4.452, 24.614], [6.332, 9.521, 17.119], [3.105, 0.268, 17.144], [8.492, 8.888, 18.816], [1.345, 1.064, 18.952], [10.177, 4.451, 24.616], [4.892, 7.52, 17.133], [3.176, 4.452, 24.616], [1.168, 1.438, 16.532], [10.174, 7.226, 15.554], [6.585, 8.673, 20.456], [4.54, 8.683, 18.738], [2.171, 7.149, 12.959], [3.789, 4.329, 15.766], [8.66, 8.607, 16.429], [3.318, 6.046, 16.933], [7.843, 3.668, 13.695], [7.942, 2.714, 15.182], [6.9, 4.885, 18.523], [10.239, 10.265, 17.091], [1.376, 3.753, 18.765], [4.798, 0.102, 15.685], [4.28, 2.846, 14.632], [2.092, 4.339, 15.404], [7.061, 1.193, 15.143], [9.617, 2.485, 15.619], [3.984, 8.44, 15.651], [1.807, 7.135, 15.192], [7.123, 3.926, 16.235], [4.865, 6.148, 18.909], [7.024, 5.861, 14.536]]}, "structure_after_r2SCAN": {"cell_angstrom": [10.5, 10.5, 30.0], "elements": "O Si O O O O Si O O O Si O O Si O O Si Si Si O O Si O O O Si Si O Si O O O Si O O Si Si O O Si O Si O Si O O O O Si Si O O Si O O Si O O Si O O O O O O O Si O O O Si O O O Hf O O O O O Hf O O Hf O O Hf O O O Hf O O O Hf O O O Hf O Hf O O O O O O O O O O O Hf O O Hf Hf Hf O O Hf O O Hf Hf Hf Hf Hf Hf Hf O O O Hf Hf Hf O O O O O O Hf O Nd O O O O Mo Nd O O Mo Nd O O Nd O O O O O Nd O O Nd", "tags": "01001000101100110111010010110011010010011000100000010010000101110110111111221222111211221221211221211122211212222211212222212122211111112111121211111111111111111111111", "positions_angstrom": [[7.891, 5.193, 6.523], [9.319, 1.897, 10.566], [6.822, 0.282, 8.252], [1.609, 0.13, 8.203], [1.77, 2.102, 10.406], [0.536, 1.276, 6.081], [8.693, 3.921, 7.187], [8.406, 7.182, 8.224], [7.356, 8.289, 14.324], [0.491, 7.145, 8.116], [8.84, 4.817, 10.242], [7.801, 1.763, 10.054], [2.058, 3.404, 5.573], [9.74, 7.282, 9.162], [9.849, 6.106, 10.286], [6.738, 8.398, 10.01], [4.563, 2.6, 8.461], [2.246, 8.107, 11.657], [3.186, 2.078, 13.296], [7.385, 5.54, 10.494], [5.439, 8.671, 7.956], [9.896, 9.486, 11.296], [3.94, 5.146, 5.434], [1.858, 6.798, 5.843], [2.77, 4.824, 9.972], [4.308, 0.776, 6.132], [6.402, 6.87, 10.579], [3.559, 9.058, 11.874], [6.03, 9.64, 9.106], [7.02, 7.79, 6.05], [8.69, 8.896, 12.207], [6.07, 9.778, 12.556], [7.302, 1.797, 8.518], [9.696, 8.768, 9.832], [4.41, 7.724, 5.688], [0.564, 7.515, 6.52], [7.201, 8.636, 12.791], [9.622, 7.086, 5.892], [4.414, 2.258, 5.384], [2.855, 3.338, 10.663], [9.7, 0.619, 11.502], [1.221, 1.483, 9.005], [6.127, 2.892, 8.559], [3.434, 6.524, 6.17], [3.009, 3.343, 12.267], [3.928, 3.719, 7.507], [5.436, 10.142, 5.775], [4.317, 1.161, 7.724], [8.194, 6.815, 6.643], [3.628, 3.622, 5.918], [8.135, 2.38, 7.234], [1.931, 1.364, 13.896], [0.884, 2.815, 6.502], [3.536, 6.479, 7.78], [10.123, 1.505, 9.207], [1.424, 10.497, 6.581], [8.848, 4.271, 8.747], [2.868, 0.084, 5.845], [5.616, 8.594, 6.339], [9.406, 3.488, 11.059], [0.703, 9.109, 6.262], [6.588, 7.189, 12.196], [4.219, 0.988, 12.591], [5.077, 10.385, 10.19], [10.112, 3.799, 6.413], [4.135, 2.642, 9.987], [3.42, 6.264, 9.439], [1.507, 2.741, 8.018], [4.952, 6.387, 10.047], [0.922, 9.101, 11.663], [4.694, 10.176, 11.767], [2.519, 7.411, 10.175], [3.197, 8.838, 20.381], [6.797, 6.307, 20.436], [10.203, 0.765, 22.619], [8.455, 10.149, 22.332], [10.195, 1.076, 20.434], [6.703, 9.827, 24.144], [8.454, 7.425, 22.14], [8.451, 2.175, 22.133], [3.106, 10.316, 18.686], [5.025, 0.955, 18.514], [5.048, 5.256, 14.479], [4.952, 8.679, 23.721], [10.187, 6.291, 20.525], [6.679, 6.688, 16.38], [1.452, 8.681, 23.725], [1.452, 4.902, 22.335], [3.426, 3.558, 19.8], [4.952, 10.15, 22.33], [8.452, 3.426, 23.719], [10.304, 3.602, 20.38], [8.453, 4.9, 22.333], [8.793, 6.489, 18.346], [8.418, 7.63, 20.037], [3.204, 2.134, 24.088], [3.207, 7.385, 24.097], [6.573, 3.412, 19.769], [6.702, 6.014, 22.624], [1.397, 6.423, 18.47], [10.187, 10.251, 18.801], [4.334, 3.889, 17.119], [4.95, 4.902, 22.333], [6.699, 7.386, 24.092], [6.702, 2.134, 24.086], [3.134, 6.237, 20.412], [8.804, 3.778, 18.418], [4.949, 7.426, 22.137], [8.391, 1.062, 18.493], [4.95, 2.175, 22.133], [10.199, 2.133, 24.092], [1.452, 10.15, 22.332], [3.202, 0.765, 22.618], [1.449, 7.428, 22.142], [1.446, 9.15, 18.538], [8.484, 2.45, 19.964], [8.454, 8.678, 23.723], [10.276, 5.043, 18.927], [3.201, 9.827, 24.145], [1.449, 2.178, 22.135], [4.951, 3.426, 23.718], [10.204, 9.825, 24.148], [10.2, 7.383, 24.101], [1.452, 7.768, 20.056], [10.202, 6.016, 22.626], [1.492, 2.499, 19.972], [1.451, 3.428, 23.721], [6.704, 0.763, 22.617], [3.201, 6.016, 22.625], [6.766, 10.305, 18.692], [10.18, 8.813, 20.295], [3.132, 1.065, 20.415], [6.73, 0.987, 20.508], [3.056, 5.202, 18.575], [4.847, 7.637, 20.059], [4.997, 2.258, 20.064], [6.702, 4.574, 24.146], [6.37, 9.496, 16.786], [3.111, 0.32, 16.687], [8.478, 9.071, 18.522], [1.312, 1.197, 18.444], [10.202, 4.574, 24.149], [4.922, 7.622, 16.703], [3.2, 4.574, 24.148], [1.092, 1.244, 16.035], [9.796, 6.727, 15.166], [6.54, 8.8, 20.02], [4.424, 8.763, 18.271], [2.056, 7.068, 12.84], [3.879, 4.376, 15.446], [8.615, 8.367, 16.327], [3.362, 6.115, 16.464], [7.896, 3.702, 13.434], [7.971, 2.75, 14.922], [6.906, 5.069, 18.194], [10.22, 10.07, 16.652], [1.403, 3.901, 18.343], [4.898, 0.114, 15.341], [4.087, 2.628, 14.596], [2.181, 4.512, 14.931], [6.994, 1.289, 14.876], [9.647, 2.421, 15.303], [4.072, 8.49, 15.199], [1.558, 6.843, 14.986], [7.294, 3.996, 16.015], [4.871, 6.276, 18.498], [7.378, 5.888, 14.366]]}, "notes_on_the_results": {"known_limit": "Where our DFT code holds a lanthanide's 4f shell in the core, it uses pslibrary's PAW files with an added f projector. That projector was set by agreement with VASP, so a repeat in VASP isn't wholly independent. "}, "run_times": ["melt and quench of 2 cells with the learned potential PET-MAD, 64 runs (167 atoms): 3,159 to 6,174 s each on 4 vCPUs (AMD EPYC).", "r²SCAN relaxation in our DFT code, 128 runs (167 atoms): 173 to 892 s each on 16 vCPUs (AMD EPYC, Intel Xeon).", "HSE06 single point in our DFT code, 4 runs (167 atoms): 528 to 905 s each on 16 vCPUs (AMD EPYC)."]}